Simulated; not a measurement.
{"formula": "AcURu2", "space_group": "R-3m", "property": "electric field gradients and quadrupole couplings", "method": {"name": "r²SCAN", "program": "dft", "known_error": "In our tests on 74 crystals, none a known magnet or with a U, 83 quadrupole couplings lay typically 10% from the measured ones, but small ones can be far off, and in four salts with nearly degenerate d orbitals Fe's Mössbauer splittings were mostly 1.6 to 3 times too large."}, "notes": ["The gradients are for atoms at rest. Vzz is the tensor's principal value of largest size. A coupling is the size of eQVzz/h, for the isotope's tabulated quadrupole moment Q (Stone, IAEA, INDC(NDS)-0833, 2021).", "Spin–orbit coupling is left out, which can move the gradients at and beside U. In our tests it moved some heavy elements' by next to nothing, and Bi's in Bi₂Se₃ by over half.", "We haven't compared a gradient at Ac with measurement, so the known error doesn't cover it.", "The gradients are those of the magnetic state, whose order, uneven filling of the orbitals or slight distortion can give a site a gradient or an asymmetry that the structure's symmetry forbids. Where it makes a site's atoms differ, the largest is given. An NQR line leaves out the hyperfine field of that order, which would split it.", "The remaining notes are on the crystal's structure and ground state.", "A partly filled 5f shell has several states in r²SCAN, and a calculation can end in one that is up to 0.1 eV per atom above the lowest, with another gap and another ranking of the magnetic orders. In our tests, r²SCAN's volumes for metals with moments on uranium ran from 4% too small to 7% too large.", "DFT can miss strong correlation in the 5f bands of uranium, so the real states at the Fermi level may be quite different.", "r²SCAN can give a metal moments that are too large, or that the real one lacks, and can choose the wrong order."], "caution": "Some of these results are doubtful; see the notes after them.", "values": {"sites": {"Ac": {"Vzz_1e21_V_per_m2": -4.54, "asymmetry": 0.0}, "U": {"Vzz_1e21_V_per_m2": null}, "Ru": {"Vzz_1e21_V_per_m2": -7.75, "asymmetry": 0.0, "Vzz_axis": "along c", "isotope": "101Ru", "quadrupole_coupling_size_MHz": 86.2, "highest_NQR_line_MHz": 25.8}}}, "structure": {"cell": {"a": 4.377, "c": 17.699}, "sites": [["Ac", "3a", 0, 0, 0], ["U", "3b", 0, 0, 0.5], ["Ru", "6c", 0, 0, 0.2]], "relaxed_in": "r²SCAN", "starting_structure": "a calculated one from the Alexandria database"}, "ground_state": {"method": "r²SCAN", "program": "dft", "energy_above_hull_meV_per_atom": 0, "magnetic_order": "ferromagnetic"}, "notes_on_the_results": {"notes": ["In 10²¹ V/m², Vzz comes out as −57.7 (asymmetry 0.00) at U. That isn't given as a value, since the f shell may be partly filled, and this calculation can't be relied on for which of its orbitals are filled.", "By Löwdin's projections, Ru's d orbitals hold 7.28 electrons, and dxy + dx²−y² − (dxz + dyz)/2 − dz² is −0.11, with z along the axis of Vzz. These counts move charge from anions to cations, so they compare only between sites with like neighbours, and to about 0.03 electron. A positive imbalance makes Vzz more positive, but uneven p orbitals, which aren't counted, often outweigh it.", "At Ac, a coarser mesh of k-points may change the gradient by up to a quarter, or by 0.04 × 10²¹ V/m² where it is small.", "The remaining notes are on the crystal's structure and ground state.", "The ground state's moments on uranium are the spins alone, without the orbital moments that spin–orbit coupling brings. The real moments on uranium, and their order, may be quite different, and in many such metals they vanish.", "Spin–orbit coupling takes the ground state's density of states at the Fermi level from 0.64 to 0.88 per eV per atom. So large a change may come from a sharp peak, and is then unreliable."]}, "run_times": {"this_property": ["r²SCAN single point with electric field gradients, 2 runs (4 atoms, spin-polarised): 1.9 min (12,800 k-points) and 2.1 min (5,324 k-points) on 16 vCPUs.", "r²SCAN single point (4 atoms, 2,704 k-points, spin-polarised): 67 s on 16 vCPUs (Intel Xeon).", "Together these used 82 vCPU-minutes."]}}